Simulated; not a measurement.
{"formula": "Ge2SiS4", "space_group": "P2_1/c", "property": "doping limits", "method": {"name": "r²SCAN+rVV10 supercells of the charged native defects, at one k-point, corrected for their size, and set against HSE06's band edges", "program": "VASP 6.6.1, with our DFT code for the band edges and the permittivity, and pydefect 0.10.1 for the correction", "known_error": "Where two crystals' limits differed by 0.75 eV or more, the one with the lower value had reached the higher measured carrier density in 26 of 26 p-type pairs, mostly against three oxides, and 36 of 47 n-type ones, and in wide gaps the limits can be too hopeful by 0.7 eV or more."}, "notes": ["A limit is the Fermi level at which the first of these native defects costs nothing, and says nothing of whether a dopant dissolves or is shallow.", "The remaining notes are on the crystal's structure and ground state.", "The gap in r²SCAN+rVV10 is typically 20 to 30% too narrow, by our tests."], "caution": "Some of these results are doubtful; see the notes after them.", "structure": {"cell": {"a": 8.015, "b": 8.38, "c": 10.923, "beta": 117.37}, "sites": [["Ge", "4e", 0.0347, 0.1679, 0.2803], ["Ge", "4e", 0.4754, 0.747, 0.9026], ["Si", "4e", 0.1997, 0.7179, 0.5298], ["S", "4e", 0.0659, 0.1902, 0.6043], ["S", "4e", 0.1939, 0.6237, 0.7101], ["S", "4e", 0.2487, 0.5411, 0.4064], ["S", "4e", 0.4319, 0.6296, 0.0857]], "relaxed_in": "r²SCAN+rVV10", "starting_structure": "a guess, made by putting other elements into another crystal's structure, and relaxing or resizing it with learned potentials"}, "values": {"host_band_gap_eV": 3.04, "p_type_limit_above_valence_band_eV": null, "n_type_limit_below_conduction_band_eV": 1.37, "growth_for_these_limits": "the best for each doping"}, "ground_state": {"method": "r²SCAN+rVV10", "program": "our DFT code", "energy_above_hull_meV_per_atom": 56, "magnetic_order": "none"}, "notes_on_the_results": {"notes": ["The limits are from vacancies of Ge, Si and S; the vacancy of a whole SiS₄ ion; interstitial Ge, Si and S; the antisites S on Si, S on Ge, Si on Ge, Si on S, Ge on S and Ge on Si. Of the sites of S, only three were calculated. Net charges are in brackets, with any spin. With its electrons paired, each is taken at its usual charges. Unpaired electrons are tried where one of those states has a level for them. A listed state needn't be the defect's stable one anywhere in the gap, and at a high charge may include carriers that the host traps beside it. No molecular ion was calculated as an interstitial. The supercell has 56 atoms, and its images lie 10.9 Å apart. There, at one mean-value k-point, away from Γ, VASP relaxed 49 defect structures with PBEsol, and then, with r²SCAN+rVV10, each defect's best at each charge that it held. A relaxation stops, often at its first step in the second functional, once it is predicted to gain under 4 meV more in the first or 8 meV in the second, and that gain is counted. One that runs out of steps may have up to 50 meV left. The size correction (after Kumagai and Oba) uses a static permittivity of 11.1 to 12.5 by axis.", "Aligned by the mean electrostatic potential, HSE06's valence-band top lies 0.28 eV below r²SCAN+rVV10's, and its conduction-band bottom 0.27 eV above r²SCAN+rVV10's, whose gap is 2.49 eV with the supercell's settings. The chemical potentials are bounded by the crystal's competing phases, calculated in our DFT code with r²SCAN+rVV10 at 0 K. Any lower form of its own formula is ignored. These energies put the crystal 56 meV per atom above its competing phases of other formulas, so it is taken as level with them, which narrows the chemical potentials' range or fixes them. No growth is in equilibrium with so unstable a crystal. Its own atoms' chemical potentials are on average 0.06 eV higher than those that are used, and one element's may be many times that, which could shift a limit either way.", "p-type limit: not settled, since the whole cell rearranged around the SiS₄ vacancy (3+) and one form of Si on Ge (2+), which might pin first. The structures that did settle put it at 0.62 eV or more, counted from the valence-band top into the gap. With the Fermi level at that value, interstitial Ge (2+) costs nothing. This is with chemical potentials, counted from the elements at 0 K, of 0.00 eV for Ge, −1.06 eV for Si and −0.60 eV for S, in equilibrium with elemental Ge, solid GeSiS₄ from Alexandria and solid GeS₂ from the Materials Project.", "In that growth, with the Fermi level at the valence-band top, the formation energies, in the order in which the donors would pin it, are −1.23 eV for interstitial Ge (2+), −2.03 eV for the SiS₄ vacancy (4+), −1.10 eV for interstitial Ge (3+, spin 1/2), −1.13 eV for interstitial Ge (4+), −0.65 eV for interstitial Si (4+), −0.27 eV for the S vacancy (2+), −0.12 eV for interstitial Si (3+, spin 1/2), 0.24 eV for Si on Ge (2+), 0.28 eV for interstitial Ge (+, spin 1/2), 1.13 eV for S on Ge (2+), 1.26 eV for the S vacancy (+, spin 1/2), 2.58 eV for S on Si (2+), 1.47 eV for Si on Ge (+, spin 1/2), 1.56 eV for S on Ge (+, spin 1/2) and 2.72 eV for S on Si (+, spin 1/2). Where a defect costs more at a greater charge, by these energies it never takes that charge with the Fermi level in the gap. Interstitial Ge (2+) has 4 S at 2.48 to 2.94 Å and 1 Ge at 2.58 Å, and one Ge atom has moved 0.9 Å away from it.", "n-type limit: 1.37 eV, counted from the conduction-band bottom into the gap. With the Fermi level there, the Ge vacancy (2−) costs nothing. This is in the same growth.", "In that growth, with the Fermi level at the conduction-band bottom, the formation energies, in the order in which the acceptors would pin it, are −2.74 eV for the Ge vacancy (2−), −4.15 eV for the Si vacancy (4−), −1.81 eV for Ge on Si (2−), −1.99 eV for the Si vacancy (3−, spin 1/2), −1.96 eV for the S vacancy (3−, spin 1/2), −1.01 eV for interstitial S (2−), −0.93 eV for the S vacancy (2−), −0.84 eV for Ge on S (2−), −0.39 eV for Ge on Si (−, spin 1/2), −0.08 eV for the Ge vacancy (−, spin 1/2), −0.10 eV for Si on S (3−, spin 1/2), 0.33 eV for Si on S (2−), 0.68 eV for Ge on S (−, spin 1/2), 0.70 eV for the S vacancy (−, spin 1/2), 0.74 eV for interstitial S (−, spin 1/2) and 1.92 eV for Si on S (−, spin 1/2). Around the Ge vacancy (2−), its 3 nearest S (at first 2.39 to 2.56 Å away) move by up to 0.2 Å outwards and 0.1 Å inwards.", "HSE06 often falls short in a gap this wide. DD-RSH-CAM, a hybrid whose exact exchange follows the crystal's screening in r²SCAN, puts the band edges 3.4 eV apart, by our DFT code and without spin–orbit coupling. With its edges in place of HSE06's, the same defects would give an n-type limit of 1.60 eV. In our tests on four oxides and nitrides, published n-type limits lay within about 0.2 eV of DD-RSH-CAM's, and three p-type ones between the two hybrids'.", "A hole or an electron in a wide orbital that is made of a band's own states is taken to move with that band's edge from r²SCAN to HSE06. The formation energies above include that change, which is 0.28 eV for the Si vacancy (3−, spin 1/2) and 0.28 eV for the Ge vacancy (−, spin 1/2)."]}, "run_times": {"this_property": ["Our DFT code, r²SCAN single point (28 atoms, 16 k-points): 12 s on 4 vCPUs (AMD EPYC).", "Our DFT code, r²SCAN single point (28 atoms, 60 k-points): 12 s on 16 vCPUs (AMD EPYC).", "Our DFT code, r²SCAN single point with band energies, 3 runs (28 atoms, 16 k-points): from 14 s (bands at 34 k-points) to 20 s (bands at 50 k-points) on 16 vCPUs (AMD EPYC), summing to 51 s.", "Our DFT code, HSE06 single point with band energies (28 atoms, 20 k-points, bands at 3 k-points): 3.9 min on 32 vCPUs (AMD EPYC).", "Our DFT code, r²SCAN single point with band energies (28 atoms, 30 k-points, bands at 4 k-points): 8 s on 16 vCPUs (AMD EPYC).", "Our DFT code, r²SCAN DFPT Γ-point phonons, permittivity and Born charges with their ground state (28 atoms, 24 k-points, further k-points of its own for the field's response): 1.9 min on 16 vCPUs (AMD EPYC).", "pydefect, finite-size charge corrections, 80 runs: 2 s each on 4 vCPUs, summing to 2.7 min.", "Our DFT code, r²SCAN DFPT permittivity and Born charges with their ground state (28 atoms, 24 k-points, further k-points of its own for the field's response): 54 s on 16 vCPUs (AMD EPYC).", "Our DFT code, RPA@r²SCAN dielectric matrix at one q-point with its ground state (28 atoms, 1 k-point, 2,718 empty bands, 100 eV screening cutoff): 83 s on 16 vCPUs (AMD EPYC).", "Our DFT code, DD-RSH-CAM single point (28 atoms, 20 k-points): 2.9 min on 32 vCPUs (AMD EPYC).", "Our DFT code, DD-RSH-CAM's screened stand-in single point with band energies (28 atoms, 20 k-points, bands at 3 k-points): 4.5 min on 32 vCPUs (AMD EPYC).", "Its runs, timed or not, include those on the perfect crystal, and any on an element, but not those behind its hull of competing phases."]}}